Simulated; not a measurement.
{"material": "amorphous SiO₂/largely crystalline HfO₂ with an oxide layer of 75% V and 25% Y", "family": "dipole layers between amorphous silica and largely crystalline hafnia", "design": {"dopant": "V", "codopant": "Y", "share": 25}, "added_cations_1e14_per_cm2": {"V": 5.44, "Y": 1.81}, "method": "Learned potentials made this structure. NEP89 quenched the two films, and PET-MAD relaxed them, and then, with every mass set to 25 u, melted the middle of the stack at 5000 K, held it at 3200 K for 4.5 ps, cooled it to 1400 K in 9 ps and then to 100 K, and relaxed it. r²SCAN at 500 eV (PAW, Γ point, dipole correction) then relaxed it for up to 12 steps, towards 0.12 eV/Å. Atoms tagged 0 stayed where the potentials put them, and those tagged 2 moved as one body. The undoped stacks' and crystalline oxides' values were calculated beforehand in the DFT code, with the same PAW files. A threshold shift is the vacuum step of a blank, which is the same stack with a layer of HfO₂, less this stack's.", "check_against_measurements": "This method missed its check: for six elements, differences between mean shifts were 0.32 V off, where 0.25 was allowed and predicting no change gives 0.44. That supports a large change's direction, and not its size. The other quantities are unchecked. No measured shift was compared for V. Measured with Y alone, in other stacks: −0.14 V for 0.1 nm of its oxide, and −0.22 V for 0.7 nm (Zheng et al., IEEE Transactions on Electron Devices, 2022).", "limits": "There is no silicon channel, gate metal or fixed charge, and the layer was put at the interface by hand. The potentials have no explicit long-range electrostatics. PET-MAD's energies favour large dipoles more than r²SCAN's do, so it probably exaggerates differences between layers. The slab's free faces can set its gap. The melt's height is fixed by an assumed volume for each oxide, which the added thickness mostly repeats.", "note": "This is one small glass. Its step scatters from glass to glass by 0.6 to 1.2 V, depending on the layer, so only the mean of many is a prediction. A state's shares are as the DFT code divides it among the atoms, and another division would give other shares.", "zero_of_the_shifts": "The blank only adds HfO₂ to HfO₂, which should shift nothing, yet its vacuum step lies 0.26 ± 0.05 V from that of the stack with no layer, for an unknown cause. So the zero of these shifts is unsure by about that much, and those from the blank were mostly more negative than the measured ones.", "threshold_shift_of_all_cells_V": {"mean": -0.318, "standard_error": 0.074, "cells": 126, "mean_from_the_stack_with_no_layer": -0.05}, "r2SCAN": {"vacuum_step_hafnia_less_silica_eV": -1.666, "slab_gap_eV": 1.939, "highest_filled_state_shares": {"O": 0.95, "Si": 0.03, "Hf": 0.0, "V": 0.0, "Y": 0.01}, "lowest_empty_state_shares": {"O": 0.23, "Si": 0.0, "Hf": 0.01, "V": 0.76, "Y": 0.0}, "threshold_shift_V": 0.39, "largest_force_left_eV_per_angstrom": 0.119, "dopants": {"V": {"effective_coordination_number": 4.26, "oxygen_bond_angstrom": 1.759, "share_of_its_oxygens_on_Si": 0.05, "share_of_its_oxygens_on_Hf": 0.52}, "Y": {"effective_coordination_number": 5.28, "oxygen_bond_angstrom": 2.292, "share_of_its_oxygens_on_Si": 0.25, "share_of_its_oxygens_on_Hf": 0.58}}, "Si_O_Si_bridges": 46, "oxygens_on_one_Si": 4, "O_O_bonds": 0}, "structure_from_the_learned_potentials": {"cell_angstrom": [10.5, 10.5, 30.0], "elements": "O O O O O O Si O Si Si Si O O O O O Si Si Si O O O O O O Si Si Si O O O Si O O O O Si O O O O Si O O O O Si Si O O Si Si O O Si O O O O O Si Si Si Si O O O Si O O O Si O O Hf O O Hf Hf Hf O O O Hf O O O O Hf O O O Hf O O Hf O O O O Hf O Hf O O Hf O O O O O O Hf Hf Hf O Hf Hf O O O Hf Hf O Hf O O O Hf O Hf O O O O O O O O Hf Hf O O Hf V O O V O V O O O O V V O O O Y Y O O O O V O O O O", "tags": "01000110010010111010110110011101111010000110111101110000110000011010101022221112112112212212212122211122122221112211111112221112121121212122221111111111111111111111111111", "positions_angstrom": [[2.609, 7.785, 8.338], [6.349, 5.377, 11.781], [5.663, 5.964, 8.555], [4.306, 8.141, 6.39], [8.296, 1.01, 6.227], [7.75, 6.762, 9.832], [9.601, 10.28, 12.167], [8.242, 5.737, 7.55], [5.286, 4.387, 8.489], [9.437, 4.209, 11.545], [10.488, 8.053, 6.504], [6.395, 3.799, 7.48], [5.442, 2.628, 12.205], [2.153, 3.563, 5.77], [2.97, 3.134, 11.79], [1.218, 9.786, 9.56], [2.03, 4.469, 11.754], [8.825, 5.439, 6.064], [1.275, 8.191, 9.177], [3.838, 4.085, 7.827], [1.679, 2.154, 18.627], [10.021, 8.743, 11.889], [0.274, 1.742, 6.06], [7.976, 3.379, 11.728], [5.331, 9.068, 12.792], [6.728, 1.001, 6.557], [0.624, 3.317, 6.304], [1.985, 10.394, 13.29], [5.688, 3.73, 9.93], [9.657, 0.587, 10.772], [6.477, 1.127, 8.185], [5.596, 0.307, 9.391], [0.434, 4.095, 12.275], [6.504, 10.059, 10.547], [4.472, 1.176, 10.26], [6.797, 8.0, 7.574], [0.737, 3.526, 9.426], [1.538, 8.068, 5.986], [9.853, 0.628, 8.254], [2.889, 5.972, 6.315], [6.051, 10.086, 6.133], [0.873, 7.899, 12.098], [1.131, 1.958, 9.704], [4.785, 4.361, 5.41], [3.181, 0.775, 12.6], [1.776, 4.56, 10.117], [4.011, 1.902, 11.696], [0.247, 0.603, 9.58], [9.567, 6.902, 5.766], [9.752, 3.852, 9.999], [6.738, 9.367, 12.04], [7.578, 6.431, 11.399], [9.976, 4.324, 5.734], [4.895, 9.647, 8.455], [7.15, 6.618, 8.367], [6.222, 2.207, 5.573], [1.796, 9.866, 18.908], [1.238, 7.378, 10.601], [7.487, 4.775, 5.301], [0.604, 3.731, 7.858], [3.409, 4.463, 6.293], [5.507, 8.925, 7.136], [6.265, 3.812, 5.859], [6.377, 3.736, 11.43], [0.497, 6.946, 13.384], [0.049, 7.833, 8.156], [0.415, 0.348, 13.007], [2.859, 7.511, 6.755], [8.968, 5.739, 11.861], [9.984, 9.557, 6.155], [8.04, 10.238, 12.667], [9.77, 0.587, 6.647], [8.858, 3.608, 22.685], [1.865, 8.859, 22.692], [7.109, 10.272, 23.17], [3.609, 1.213, 24.699], [0.599, 7.762, 16.054], [0.017, 0.667, 19.15], [1.923, 3.237, 20.619], [5.36, 2.36, 24.273], [1.795, 7.16, 19.08], [4.365, 7.818, 18.679], [3.614, 8.904, 24.65], [7.223, 0.693, 19.378], [7.07, 2.194, 20.819], [1.862, 6.137, 22.882], [7.111, 6.463, 24.694], [0.116, 7.506, 20.938], [7.11, 5.022, 23.169], [1.861, 3.609, 22.688], [0.216, 0.194, 17.143], [5.363, 3.606, 22.686], [3.61, 10.272, 23.174], [6.057, 6.928, 17.331], [8.86, 8.856, 22.688], [0.13, 6.046, 19.452], [0.112, 6.463, 24.697], [5.359, 0.885, 22.885], [7.111, 1.214, 24.695], [7.124, 0.767, 17.212], [7.194, 5.992, 18.939], [5.192, 2.135, 15.95], [8.859, 2.36, 24.27], [3.612, 3.654, 24.644], [3.6, 7.422, 20.985], [1.863, 7.608, 24.274], [1.861, 0.886, 22.884], [0.11, 1.214, 24.697], [3.612, 6.461, 24.695], [0.06, 4.72, 20.98], [9.805, 5.231, 15.225], [5.686, 2.318, 18.687], [0.11, 10.273, 23.173], [3.611, 5.022, 23.169], [8.814, 8.541, 20.583], [3.686, 9.801, 17.086], [5.432, 3.491, 20.521], [3.529, 6.086, 19.504], [8.735, 4.523, 18.838], [3.696, 2.283, 20.529], [7.191, 4.76, 20.908], [5.361, 7.609, 24.27], [1.861, 2.359, 24.272], [0.11, 8.905, 24.648], [5.244, 8.722, 20.556], [3.537, 10.002, 20.968], [6.848, 7.483, 20.29], [8.86, 0.884, 22.882], [1.831, 8.648, 20.584], [5.359, 8.857, 22.686], [1.577, 9.49, 16.653], [2.386, 3.755, 16.414], [5.361, 6.134, 22.88], [8.876, 1.91, 19.042], [7.108, 8.905, 24.645], [5.303, 5.038, 19.117], [7.111, 3.656, 24.646], [8.604, 7.611, 14.924], [0.108, 3.656, 24.644], [0.11, 5.024, 23.17], [8.861, 7.609, 24.273], [8.861, 6.136, 22.883], [0.139, 10.013, 20.96], [8.852, 3.289, 20.549], [6.975, 7.213, 15.786], [2.114, 10.187, 14.874], [3.624, 4.745, 21.083], [9.111, 4.441, 16.819], [2.022, 4.61, 19.109], [10.153, 6.88, 14.924], [7.129, 9.921, 21.078], [6.062, 6.493, 14.616], [0.257, 5.239, 17.55], [3.758, 7.567, 15.782], [6.384, 2.246, 16.999], [4.687, 8.359, 16.929], [0.194, 2.19, 20.715], [8.087, 6.002, 16.891], [2.793, 5.728, 12.451], [4.182, 7.332, 13.435], [3.642, 0.716, 18.979], [6.154, 8.789, 15.918], [7.684, 3.486, 16.534], [8.828, 9.885, 19.119], [7.348, 7.848, 12.061], [1.282, 3.643, 17.524], [2.152, 8.815, 12.657], [5.508, 10.112, 19.123], [10.243, 3.054, 16.768], [8.965, 7.098, 19.112]]}, "structure_after_r2SCAN": {"cell_angstrom": [10.5, 10.5, 30.0], "elements": "O O O O O O Si O Si Si Si O O O O O Si Si Si O O O O O O Si Si Si O O O Si O O O O Si O O O O Si O O O O Si Si O O Si Si O O Si O O O O O Si Si Si Si O O O Si O O O Si O O Hf O O Hf Hf Hf O O O Hf O O O O Hf O O O Hf O O Hf O O O O Hf O Hf O O Hf O O O O O O Hf Hf Hf O Hf Hf O O O Hf Hf O Hf O O O Hf O Hf O O O O O O O O Hf Hf O O Hf V O O V O V O O O O V V O O O Y Y O O O O V O O O O", "tags": "01000110010010111010110110011101111010000110111101110000110000011010101022221112112112212212212122211122122221112211111112221112121121212122221111111111111111111111111111", "positions_angstrom": [[2.609, 7.785, 8.338], [6.36, 5.399, 11.741], [5.663, 5.964, 8.555], [4.306, 8.141, 6.39], [8.296, 1.01, 6.227], [7.769, 6.779, 9.818], [9.594, 10.303, 12.139], [8.242, 5.737, 7.55], [5.286, 4.387, 8.489], [9.453, 4.22, 11.536], [10.488, 8.053, 6.504], [6.395, 3.799, 7.48], [5.456, 2.652, 12.191], [2.153, 3.563, 5.77], [2.987, 3.137, 11.722], [1.216, 9.791, 9.56], [2.047, 4.465, 11.7], [8.825, 5.439, 6.064], [1.275, 8.206, 9.147], [3.838, 4.085, 7.827], [1.741, 2.176, 18.188], [10.014, 8.764, 11.85], [0.274, 1.742, 6.06], [7.991, 3.404, 11.735], [5.321, 9.084, 12.681], [6.728, 1.001, 6.557], [0.624, 3.317, 6.304], [2.01, 10.414, 13.159], [5.703, 3.731, 9.922], [9.65, 0.609, 10.751], [6.477, 1.127, 8.185], [5.615, 0.307, 9.371], [0.46, 4.101, 12.247], [6.551, 10.066, 10.497], [4.513, 1.194, 10.226], [6.797, 8.0, 7.574], [0.734, 3.52, 9.419], [1.538, 8.068, 5.986], [9.853, 0.628, 8.254], [2.889, 5.972, 6.315], [6.051, 10.086, 6.133], [0.881, 7.943, 11.988], [1.142, 1.958, 9.699], [4.785, 4.361, 5.41], [3.208, 0.793, 12.511], [1.774, 4.567, 10.077], [4.045, 1.927, 11.646], [0.25, 0.612, 9.571], [9.567, 6.902, 5.766], [9.75, 3.847, 9.994], [6.752, 9.387, 11.991], [7.598, 6.447, 11.379], [9.976, 4.324, 5.734], [4.895, 9.647, 8.455], [7.15, 6.618, 8.367], [6.222, 2.207, 5.573], [1.882, 9.909, 18.544], [1.219, 7.354, 10.532], [7.487, 4.775, 5.301], [0.604, 3.731, 7.858], [3.409, 4.463, 6.293], [5.507, 8.925, 7.136], [6.265, 3.812, 5.859], [6.397, 3.751, 11.415], [0.585, 6.916, 13.22], [0.049, 7.833, 8.156], [0.43, 0.364, 12.948], [2.859, 7.511, 6.755], [8.988, 5.754, 11.843], [9.984, 9.557, 6.155], [8.038, 10.258, 12.643], [9.77, 0.587, 6.647], [8.916, 3.617, 22.255], [1.924, 8.868, 22.262], [7.167, 10.282, 22.74], [3.667, 1.222, 24.269], [0.63, 7.682, 15.843], [0.06, 0.669, 18.737], [1.972, 3.271, 20.192], [5.418, 2.369, 23.843], [1.852, 7.194, 18.632], [4.408, 7.861, 18.322], [3.672, 8.913, 24.22], [7.28, 0.702, 18.941], [7.106, 2.219, 20.369], [1.92, 6.146, 22.452], [7.17, 6.473, 24.264], [0.187, 7.51, 20.512], [7.168, 5.032, 22.739], [1.919, 3.618, 22.258], [0.24, 0.106, 16.786], [5.422, 3.615, 22.256], [3.668, 10.281, 22.744], [6.181, 7.046, 17.06], [8.918, 8.866, 22.258], [0.195, 6.069, 19.02], [0.17, 6.472, 24.267], [5.417, 0.895, 22.455], [7.169, 1.223, 24.265], [7.176, 0.761, 16.792], [7.262, 6.006, 18.576], [5.288, 2.087, 15.443], [8.918, 2.37, 23.84], [3.67, 3.664, 24.214], [3.646, 7.419, 20.582], [1.921, 7.617, 23.844], [1.919, 0.896, 22.454], [0.168, 1.224, 24.267], [3.671, 6.471, 24.265], [0.14, 4.731, 20.544], [9.785, 5.171, 14.86], [5.69, 2.33, 18.226], [0.169, 10.283, 22.743], [3.669, 5.032, 22.738], [8.873, 8.554, 20.168], [3.782, 9.825, 16.734], [5.475, 3.505, 20.086], [3.587, 6.102, 19.08], [8.818, 4.523, 18.44], [3.751, 2.311, 20.115], [7.25, 4.776, 20.481], [5.42, 7.618, 23.84], [1.919, 2.369, 23.842], [0.168, 8.914, 24.218], [5.304, 8.731, 20.144], [3.616, 10.015, 20.55], [6.922, 7.496, 19.924], [8.919, 0.893, 22.452], [1.903, 8.651, 20.181], [5.417, 8.866, 22.256], [1.633, 9.392, 16.431], [2.452, 3.768, 15.964], [5.42, 6.144, 22.45], [8.938, 1.918, 18.632], [7.166, 8.915, 24.215], [5.356, 5.06, 18.696], [7.169, 3.666, 24.216], [8.681, 7.651, 14.626], [0.166, 3.665, 24.214], [0.169, 5.033, 22.74], [8.92, 7.618, 23.843], [8.92, 6.145, 22.452], [0.188, 10.014, 20.541], [8.915, 3.29, 20.135], [7.069, 7.23, 15.474], [2.189, 10.158, 14.72], [3.665, 4.762, 20.649], [9.156, 4.401, 16.458], [2.094, 4.624, 18.656], [10.182, 6.832, 14.694], [7.189, 9.944, 20.651], [6.14, 6.437, 14.385], [0.32, 5.223, 17.127], [3.828, 7.549, 15.521], [6.42, 2.228, 16.547], [4.787, 8.413, 16.594], [0.259, 2.202, 20.299], [8.131, 5.973, 16.523], [2.845, 5.715, 12.359], [4.239, 7.281, 13.23], [3.731, 0.752, 18.577], [6.23, 8.812, 15.551], [7.735, 3.455, 16.141], [8.879, 9.892, 18.704], [7.359, 7.866, 12.032], [1.358, 3.64, 17.087], [2.16, 8.858, 12.498], [5.579, 10.109, 18.693], [10.313, 3.034, 16.364], [9.027, 7.112, 18.703]]}, "run_times": ["melt and quench of 2 cells with the learned potential PET-MAD, 64 runs (170 atoms): 2,615 to 6,395 s each on 4 vCPUs (AMD EPYC, Intel Xeon).", "r²SCAN relaxation, 128 runs (170 atoms): 99 to 728 s each on 16 vCPUs (AMD EPYC, Intel Xeon).", "HSE06 single point, 4 runs (170 atoms): 606 to 1,028 s each on 16 vCPUs (AMD EPYC, Intel Xeon)."]}